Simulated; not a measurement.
{"formula": "AgVP2O7", "space_group": "P2_1/c", "property": "relaxed structure and formation energy", "method": {"name": "r²SCAN+U (U = 1 eV on V)", "program": "dft", "known_error": "On oxides and halides with a U in our tests, it missed measured formation enthalpies by 0.03 eV per atom and volumes by 1% on average. Its competing phases and elements may have used any of our builds. Put on one zero, their energies agreed within 0.13 meV per atom in nine of ten, but about one magnetic run in fifty ended in another state."}, "notes": ["A learned potential took the relaxation's first steps, and DFT finished it. No distortion of lower symmetry was looked for, except any that an order of spins or orbitals brings, so the crystal may be unstable against one.", "The hull is built from a list of measured and predicted phases of these elements, in the same method. Most of those were relaxed by a learned potential and then loosely by DFT, which in a few left the potential's cell as it was.", "The energies of the metals with a U, and of O₂, F₂ and Cl₂, each have a shift that is fitted to measured formation enthalpies.", "A label such as P1 counts that element's sites, in the structure's order.", "The formation energy is relative to fcc Ag, V's fitted energy, black P (measured enthalpies usually start from red P or else from white P, which lies higher) and O₂'s fitted energy.", "Our list of phases has no other structure of this formula, so none was compared.", "In our tests on oxides, the gap in r²SCAN with a U missed measured ones by 0.5 eV on average, and was about as often too wide as too narrow.", "r²SCAN+U can choose the wrong magnetic order, or give one to a crystal that really has none."], "caution": "Some of these results are doubtful; see the notes after them.", "values": {"formation_energy_eV_per_atom": -2.261, "energy_above_hull_meV_per_atom": 0, "band_gap_eV": 1.63, "gap_is_direct": true, "least_direct_gap_eV": 1.63, "density_g_per_cm3": 4.19, "volume_Å3_per_atom": 11.98, "magnetic_order": "ferromagnetic", "kind_of_order_is_decided_in_this_method": true, "net_moment_μB_per_formula_unit": 2.0, "dimensions_of_bonding": 3, "is_polar": false, "nearest_neighbours_Å": {"P–O": 1.49, "V–O": 1.96, "Ag–O": 2.36}, "neighbours": {"Ag": "7 O at 2.36 to 2.83 Å [1 more O at 3.02 Å]", "V": "6 O at 1.96 to 2.09 Å [VO₆ octahedron, angles 84 to 96°]", "P1 and P2": "4 O at 1.49 to 1.61 Å", "O1 and O4": "1 P at 1.52 Å, 1 V at 1.96 to 1.97 Å (P–O–V 138 to 146°) and 1 Ag at 2.47 to 2.75 Å", "O2": "1 P at 1.53 Å, 1 V at 2.09 Å (P–O–V 127°) and 2 Ag at 2.44 and 2.83 Å", "O3": "1 P at 1.52 Å, 1 V at 2.01 Å (P–O–V 130°) and 1 Ag at 2.78 Å", "O5": "1 P at 1.49 Å and 1 V at 2.01 Å (P–O–V 157°)", "O6": "2 P at 1.61 Å (134° apart) and 1 Ag at 2.76 Å", "O7": "1 P at 1.54 Å, 1 V at 2.02 Å (P–O–V 131°) and 1 Ag at 2.36 Å"}, "shortest_distances_of_other_pairs_Å": {"Ag–P": 3.04, "Ag–V": 3.54, "Ag–Ag": 3.72}, "lowest_mixture_of_other_formulas": [{"formula": "AgV2(P2O7)2", "space_group": "P-1", "share_of_atoms": 0.955, "formation_energy_eV_per_atom": -2.368, "structure_is_by_analogy": true}, {"formula": "Ag", "share_of_atoms": 0.045}], "energy_above_that_mixture_meV_per_atom": -1}, "structure": {"cell": {"a": 7.354, "b": 8.051, "c": 9.603, "beta": 111.98}, "sites": [["Ag", "4e", 0.203, 0.0281, 0.1855], ["V", "4e", 0.2386, 0.0071, 0.7491], ["P", "4e", 0.1747, 0.7077, 0.953], ["P", "4e", 0.4245, 0.2455, 0.0431], ["O", "4e", 0.0346, 0.586, 0.8441], ["O", "4e", 0.1396, 0.6121, 0.4003], ["O", "4e", 0.1873, 0.693, 0.1141], ["O", "4e", 0.318, 0.2047, 0.8778], ["O", "4e", 0.3087, 0.1366, 0.5974], ["O", "4e", 0.3807, 0.6543, 0.9443], ["O", "4e", 0.4913, 0.0898, 0.1416]], "relaxed_in": "r²SCAN+U (U = 1 eV on V)", "before_relaxation": {"source": "a calculated one from the Materials Project", "space_group": "P2_1/c", "cell": {"a": 7.458, "b": 8.175, "c": 9.749, "beta": 111.86}, "sites": [["Ag", "4e", 0.207, 0.0281, 0.1904], ["V", "4e", 0.2383, 0.0069, 0.7501], ["P", "4e", 0.1747, 0.7083, 0.9541], ["P", "4e", 0.4254, 0.2459, 0.044], ["O", "4e", 0.0361, 0.5869, 0.8464], ["O", "4e", 0.1392, 0.613, 0.4004], ["O", "4e", 0.1859, 0.6937, 0.1135], ["O", "4e", 0.3137, 0.2054, 0.8807], ["O", "4e", 0.3154, 0.1367, 0.6018], ["O", "4e", 0.3813, 0.6556, 0.9473], ["O", "4e", 0.4925, 0.0905, 0.1409]]}}, "notes_on_the_results": {"notes": ["Through its 7 O, Ag shares edges with 1 Ag, 1 V and 2 P, and corners with 4 V and 4 P. Through its 6 O, V shares an edge with 1 Ag, and corners with 4 Ag and 6 P. Through its 4 O, P1 shares edges with 2 Ag, and corners with 1 Ag, 3 V and 1 P (P–O–P 134°). Through its 4 O, P2 shares corners with 3 Ag, 3 V and 1 P (P–O–P 134°).", "The relaxed crystal is itself among the listed phases, one from the Materials Project, and the Materials Project or the COD lists a sample in its space group.", "Occupations of the d shells' natural orbitals, out of 1 for each spin, with U = 1 eV on V: V, majority 0.99 × 2, 0.24, 0.19, 0.14 and minority 0.20, 0.18, 0.10, 0.06 × 2.", "The electrons with a U may settle in several states, and this is the lowest that a search found in this cell.", "The band gap is direct, at a point near k = (0.15, 0, −0.29). Both edges of the gap belong to the majority spin. The valence bands are as high at Γ, to within 0.01 eV. The conduction bands are as low at a point near k = (0.24, 0, −0.54), to within 0.01 eV. Here k is in the reciprocal axes of the conventional cell."]}, "run_times": {"relaxation_and_ground_state": ["The learned potential PET-OMat, first guess at the structure, which DFT may not use (44 atoms): 10 s on 4 vCPUs (AMD EPYC).", "r²SCAN+U single point, 27 runs: from 11 s (44 atoms, 12 k-points, spin-polarised, light settings) to 2.8 min (44 atoms, 72 k-points, spin-polarised) on 16 vCPUs (AMD EPYC), summing to 19 min.", "r²SCAN+U search for the lowest filling of the orbitals, 2 runs (44 atoms, 6 k-points, spin-polarised, light settings): 52 s to 4.9 min each on 4 vCPUs (AMD EPYC).", "r²SCAN+U relaxation (44 atoms, 24 k-points, spin-polarised, 8 steps): 56 s on 16 vCPUs (AMD EPYC).", "r²SCAN+U single point with band energies, 2 runs (44 atoms, 72 k-points, spin-polarised): 54 s (bands at 35 k-points) and 98 s (bands at 89 k-points) on 16 vCPUs (AMD EPYC).", "Together these used 6.5 vCPU-hours."]}}